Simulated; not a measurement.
{"material": "amorphous SiO₂/largely crystalline HfO₂ with an oxide layer of 75% Te and 25% Ga", "family": "dipole layers between amorphous silica and largely crystalline hafnia", "design": {"dopant": "Ga", "codopant": "Te", "share": 75}, "added_cations_1e14_per_cm2": {"Ga": 1.81, "Te": 5.44}, "method": "Learned potentials made this structure. NEP89 quenched the two films, and PET-MAD relaxed them, and then, with every mass set to 25 u, melted the middle of the stack at 5000 K, held it at 3200 K for 4.5 ps, cooled it to 1400 K in 9 ps and then to 100 K, and relaxed it. r²SCAN at 500 eV (PAW, Γ point, dipole correction) then relaxed it for up to 12 steps, towards 0.12 eV/Å. Atoms tagged 0 stayed where the potentials put them, and those tagged 2 moved as one body. The undoped stacks' and crystalline oxides' values were calculated beforehand in the DFT code, with the same PAW files. A threshold shift is the vacuum step of a blank, which is the same stack with a layer of HfO₂, less this stack's.", "check_against_measurements": "This method missed its check: for six elements, differences between mean shifts were 0.32 V off, where 0.25 was allowed and predicting no change gives 0.44. That supports a large change's direction, and not its size. The other quantities are unchecked. No measured shift was compared for Ga. No measured shift was compared for Te.", "limits": "There is no silicon channel, gate metal or fixed charge, and the layer was put at the interface by hand. The potentials have no explicit long-range electrostatics. PET-MAD's energies favour large dipoles more than r²SCAN's do, so it probably exaggerates differences between layers. The slab's free faces can set its gap. The melt's height is fixed by an assumed volume for each oxide, which the added thickness mostly repeats.", "note": "This is one small glass. Its step scatters from glass to glass by 0.6 to 1.2 V, depending on the layer, so only the mean of many is a prediction. A state's shares are as the DFT code divides it among the atoms, and another division would give other shares.", "zero_of_the_shifts": "The blank only adds HfO₂ to HfO₂, which should shift nothing, yet its vacuum step lies 0.26 ± 0.05 V from that of the stack with no layer, for an unknown cause. So the zero of these shifts is unsure by about that much, and those from the blank were mostly more negative than the measured ones.", "threshold_shift_of_all_cells_V": {"mean": -0.64, "standard_error": 0.068, "cells": 127, "mean_from_the_stack_with_no_layer": -0.374}, "r2SCAN": {"vacuum_step_hafnia_less_silica_eV": -0.285, "slab_gap_eV": 2.734, "highest_filled_state_shares": {"O": 0.77, "Si": 0.0, "Hf": 0.05, "Te": 0.18, "Ga": 0.0}, "lowest_empty_state_shares": {"O": 0.45, "Si": 0.0, "Hf": 0.06, "Te": 0.48, "Ga": 0.01}, "threshold_shift_V": -1.234, "largest_force_left_eV_per_angstrom": 0.099, "dopants": {"Ga": {"effective_coordination_number": 4.33, "oxygen_bond_angstrom": 1.875, "share_of_its_oxygens_on_Si": 0.22, "share_of_its_oxygens_on_Hf": 0.56}, "Te": {"effective_coordination_number": 3.14, "oxygen_bond_angstrom": 1.908, "share_of_its_oxygens_on_Si": 0.0, "share_of_its_oxygens_on_Hf": 0.78}}, "Si_O_Si_bridges": 47, "oxygens_on_one_Si": 2, "O_O_bonds": 0}, "structure_from_the_learned_potentials": {"cell_angstrom": [10.5, 10.5, 30.0], "elements": "O Si O Si O O O Si O O Si Si O O Si Si O Si O Si O O O O O O Si O O Si Si O Si O O O O O O O O O Si O Si Si Si Si O O O O O O O O Si Si O O O O Si Si O O Si O O O O Si O O Hf O Hf O O O O O O O Hf Hf O Hf O O O O O O O O O O O Hf O Hf O O O Hf Hf O Hf O Hf O O O O Hf O O O O O Hf Hf Hf O Hf O Hf O O O O O Hf Hf O Hf Hf Hf O Hf O Hf O Te O Ga O Te Te O O Te O O O O O Te O O O O O Te Ga O", "tags": "10011010111001110001011000111001110010000001100101111000100010110011111012112111111111122212211122222221211122212221212122211111222121122221112211111111111111111111111", "positions_angstrom": [[6.195, 1.238, 12.443], [8.084, 5.656, 6.719], [2.458, 1.23, 7.916], [0.587, 1.675, 12.298], [4.078, 6.104, 10.042], [4.621, 7.228, 5.624], [2.531, 3.108, 9.944], [8.967, 0.831, 7.304], [10.329, 9.689, 15.975], [5.791, 8.045, 10.515], [2.965, 3.412, 11.468], [7.81, 8.662, 6.921], [7.625, 8.585, 8.554], [8.272, 6.616, 10.687], [3.131, 6.385, 11.331], [6.567, 9.159, 9.635], [8.011, 5.58, 8.348], [2.859, 3.557, 5.886], [8.404, 7.239, 6.392], [8.098, 6.456, 12.284], [5.014, 1.647, 7.362], [2.012, 8.457, 17.256], [9.765, 2.638, 12.164], [6.356, 9.006, 6.289], [0.539, 3.223, 8.084], [4.599, 8.04, 8.088], [5.962, 2.47, 11.402], [9.372, 4.344, 10.252], [8.774, 5.051, 12.751], [5.016, 5.669, 6.038], [3.93, 6.607, 8.514], [7.246, 10.12, 10.743], [1.233, 7.396, 9.334], [2.737, 4.951, 11.956], [9.648, 1.973, 6.355], [4.716, 5.544, 7.616], [0.637, 0.739, 10.924], [10.43, 6.488, 9.072], [6.643, 5.344, 5.954], [5.637, 10.237, 8.878], [2.336, 6.854, 8.272], [2.965, 3.714, 7.498], [6.07, 1.26, 8.509], [7.238, 3.432, 11.59], [5.553, 7.766, 12.098], [10.417, 3.417, 6.565], [4.815, 8.59, 6.558], [9.498, 9.072, 12.43], [9.85, 0.458, 8.598], [9.583, 9.187, 10.802], [6.814, 3.416, 15.061], [1.974, 2.528, 12.352], [1.797, 7.141, 10.846], [3.967, 4.629, 5.291], [7.546, 1.38, 7.862], [0.984, 8.976, 9.163], [6.954, 10.322, 12.318], [3.644, 0.997, 6.773], [3.87, 9.921, 6.343], [9.304, 4.615, 6.334], [4.532, 3.124, 11.781], [1.226, 3.705, 5.583], [9.056, 5.779, 9.551], [8.806, 3.806, 11.669], [8.76, 9.914, 6.516], [3.258, 1.998, 5.527], [0.019, 10.13, 9.854], [5.951, 9.144, 12.869], [5.904, 2.15, 9.828], [8.833, 7.686, 12.967], [0.49, 1.143, 13.805], [2.073, 2.758, 8.45], [2.743, 9.733, 14.764], [3.277, 9.108, 22.887], [10.343, 0.829, 20.611], [8.337, 5.716, 19.467], [1.524, 7.994, 23.172], [0.161, 10.157, 18.831], [1.234, 7.677, 21.04], [3.352, 9.99, 19.121], [1.322, 7.441, 15.043], [8.593, 2.685, 21.026], [0.13, 4.714, 19.919], [3.14, 5.502, 15.923], [1.79, 8.712, 19.404], [3.467, 0.828, 20.66], [3.259, 4.494, 19.463], [10.275, 0.081, 24.275], [8.524, 4.179, 24.701], [5.023, 4.178, 24.709], [5.21, 1.354, 17.519], [8.526, 1.373, 24.65], [1.527, 9.433, 24.699], [5.26, 7.855, 20.998], [8.417, 0.078, 20.834], [10.226, 2.201, 18.922], [10.274, 9.109, 22.886], [8.524, 9.431, 24.701], [5.024, 6.621, 24.651], [3.276, 5.328, 24.277], [10.272, 1.331, 22.69], [3.277, 0.078, 24.278], [1.522, 6.622, 24.644], [4.642, 9.542, 16.818], [1.521, 1.374, 24.648], [10.04, 6.657, 20.481], [8.788, 3.77, 19.31], [7.068, 0.058, 18.865], [6.775, 0.079, 24.277], [3.277, 3.859, 22.886], [8.523, 2.743, 23.175], [8.517, 7.9, 21.021], [6.771, 3.86, 22.888], [3.276, 1.332, 22.695], [5.025, 9.43, 24.704], [10.485, 7.676, 16.689], [6.769, 6.582, 22.695], [4.737, 3.661, 16.844], [6.772, 9.11, 22.885], [1.492, 2.372, 20.989], [10.274, 6.581, 22.691], [8.523, 7.994, 23.175], [6.773, 5.328, 24.279], [0.081, 0.793, 17.219], [4.989, 2.523, 20.889], [1.606, 3.461, 19.291], [8.558, 7.312, 16.704], [7.232, 6.386, 17.821], [1.528, 4.18, 24.701], [3.276, 6.582, 22.694], [5.028, 1.372, 24.653], [6.632, 8.079, 18.595], [8.526, 6.62, 24.645], [4.902, 3.364, 18.811], [6.856, 1.453, 20.576], [10.276, 3.857, 22.886], [5.025, 7.992, 23.176], [1.526, 2.743, 23.174], [10.276, 5.328, 24.274], [6.026, 6.054, 16.148], [6.87, 8.953, 20.362], [6.907, 2.903, 19.106], [5.024, 2.742, 23.178], [6.773, 1.334, 22.693], [1.51, 4.561, 15.695], [6.502, 6.54, 12.617], [3.479, 0.492, 17.567], [3.247, 7.211, 19.278], [5.118, 4.656, 15.346], [8.604, 3.546, 15.638], [0.126, 7.481, 18.729], [0.465, 9.109, 12.982], [4.323, 6.176, 20.364], [4.018, 7.29, 12.367], [8.246, 4.368, 17.302], [5.574, 5.404, 18.977], [3.23, 2.023, 18.957], [0.194, 5.627, 16.464], [6.334, 10.351, 17.117], [1.44, 3.479, 17.224], [1.606, 10.311, 20.888], [8.943, 1.853, 16.376], [8.424, 10.217, 12.988], [1.926, 0.909, 16.753], [3.016, 8.088, 15.643], [0.948, 10.006, 14.455], [5.406, 10.491, 20.808]]}, "structure_after_r2SCAN": {"cell_angstrom": [10.5, 10.5, 30.0], "elements": "O Si O Si O O O Si O O Si Si O O Si Si O Si O Si O O O O O O Si O O Si Si O Si O O O O O O O O O Si O Si Si Si Si O O O O O O O O Si Si O O O O Si Si O O Si O O O O Si O O Hf O Hf O O O O O O O Hf Hf O Hf O O O O O O O O O O O Hf O Hf O O O Hf Hf O Hf O Hf O O O O Hf O O O O O Hf Hf Hf O Hf O Hf O O O O O Hf Hf O Hf Hf Hf O Hf O Hf O Te O Ga O Te Te O O Te O O O O O Te O O O O O Te Ga O", "tags": "10011010111001110001011000111001110010000001100101111000100010110011111012112111111111122212211122222221211122212221212122211111222121122221112211111111111111111111111", "positions_angstrom": [[6.198, 1.221, 12.439], [8.084, 5.656, 6.719], [2.458, 1.23, 7.916], [0.673, 1.654, 12.274], [4.085, 6.104, 10.036], [4.621, 7.228, 5.624], [2.555, 3.121, 9.932], [8.967, 0.831, 7.304], [10.957, 9.584, 15.977], [5.814, 8.039, 10.501], [3.016, 3.426, 11.453], [7.81, 8.662, 6.921], [7.625, 8.585, 8.554], [8.297, 6.61, 10.685], [3.146, 6.394, 11.332], [6.578, 9.168, 9.639], [8.011, 5.58, 8.348], [2.859, 3.557, 5.886], [8.404, 7.239, 6.392], [8.122, 6.447, 12.281], [5.014, 1.647, 7.362], [2.77, 8.403, 17.089], [9.853, 2.639, 12.199], [6.356, 9.006, 6.289], [0.539, 3.223, 8.084], [4.599, 8.04, 8.088], [6.001, 2.462, 11.403], [9.393, 4.327, 10.251], [8.815, 5.05, 12.744], [5.016, 5.669, 6.038], [3.93, 6.607, 8.514], [7.264, 10.122, 10.745], [1.234, 7.395, 9.337], [2.763, 4.956, 11.95], [9.648, 1.973, 6.355], [4.716, 5.544, 7.616], [0.694, 0.754, 10.875], [10.43, 6.488, 9.072], [6.643, 5.344, 5.954], [5.637, 10.237, 8.878], [2.336, 6.854, 8.272], [2.965, 3.714, 7.498], [6.07, 1.26, 8.509], [7.303, 3.383, 11.603], [5.589, 7.751, 12.082], [10.417, 3.417, 6.565], [4.815, 8.59, 6.558], [9.529, 9.075, 12.458], [9.85, 0.458, 8.598], [9.605, 9.221, 10.826], [7.514, 3.197, 15.119], [2.05, 2.518, 12.334], [1.809, 7.143, 10.842], [3.967, 4.629, 5.291], [7.546, 1.38, 7.862], [0.984, 8.976, 9.163], [6.987, 10.317, 12.326], [3.644, 0.997, 6.773], [3.87, 9.921, 6.343], [9.304, 4.615, 6.334], [4.584, 3.153, 11.76], [1.226, 3.705, 5.583], [9.065, 5.762, 9.554], [8.864, 3.786, 11.687], [8.76, 9.914, 6.516], [3.258, 1.998, 5.527], [0.031, 10.135, 9.852], [6.006, 9.116, 12.863], [5.926, 2.15, 9.827], [8.799, 7.71, 12.956], [0.646, 1.004, 13.729], [2.073, 2.758, 8.45], [3.148, 9.817, 14.519], [4.098, 9.015, 22.806], [11.172, 0.733, 20.563], [9.129, 5.64, 19.361], [2.345, 7.901, 23.091], [0.928, 10.026, 18.814], [2.038, 7.596, 20.943], [4.167, 9.899, 19.015], [1.943, 7.507, 14.849], [9.404, 2.612, 20.943], [0.923, 4.63, 19.87], [3.91, 5.479, 15.655], [2.615, 8.603, 19.3], [4.294, 0.712, 20.59], [4.074, 4.399, 19.481], [11.096, -0.012, 24.194], [9.344, 4.085, 24.62], [5.843, 4.085, 24.628], [6.028, 1.234, 17.531], [9.347, 1.279, 24.569], [2.348, 9.339, 24.618], [6.091, 7.759, 20.896], [9.235, -0.004, 20.788], [11.053, 2.116, 18.857], [11.095, 9.015, 22.805], [9.344, 9.337, 24.62], [5.845, 6.528, 24.571], [4.097, 5.235, 24.196], [11.092, 1.238, 22.61], [4.098, -0.016, 24.197], [2.342, 6.529, 24.563], [5.305, 9.56, 16.609], [2.341, 1.281, 24.567], [10.855, 6.571, 20.394], [9.596, 3.69, 19.224], [7.896, -0.022, 18.817], [7.596, -0.014, 24.196], [4.098, 3.765, 22.805], [9.344, 2.65, 23.094], [9.327, 7.808, 20.92], [7.592, 3.766, 22.807], [4.097, 1.238, 22.614], [5.846, 9.336, 24.624], [11.229, 7.553, 16.599], [7.59, 6.489, 22.614], [5.361, 3.567, 16.789], [7.593, 9.017, 22.804], [2.294, 2.276, 20.93], [11.095, 6.487, 22.61], [9.344, 7.9, 23.094], [7.594, 5.234, 24.198], [0.799, 0.663, 17.221], [5.799, 2.413, 20.794], [2.414, 3.388, 19.256], [9.318, 7.208, 16.646], [7.984, 6.291, 17.739], [2.348, 4.087, 24.62], [4.097, 6.488, 22.613], [5.849, 1.279, 24.573], [7.362, 8.061, 18.427], [9.347, 6.526, 24.564], [5.706, 3.264, 18.758], [7.686, 1.371, 20.499], [11.096, 3.763, 22.805], [5.845, 7.898, 23.095], [2.347, 2.649, 23.093], [11.096, 5.235, 24.193], [6.809, 5.884, 16.058], [7.693, 8.877, 20.273], [7.712, 2.848, 19.04], [5.844, 2.648, 23.097], [7.594, 1.24, 22.613], [2.327, 4.432, 15.59], [6.518, 6.508, 12.59], [4.229, 0.476, 17.496], [4.066, 7.106, 19.221], [5.851, 4.507, 15.291], [9.316, 3.373, 15.58], [0.968, 7.35, 18.624], [0.507, 8.992, 12.98], [5.143, 6.08, 20.308], [4.045, 7.308, 12.343], [9.054, 4.288, 17.206], [6.359, 5.317, 18.891], [4.016, 1.94, 18.894], [0.988, 5.54, 16.223], [7.061, 10.164, 17.108], [2.312, 3.547, 17.214], [2.443, 10.211, 20.808], [9.67, 1.747, 16.412], [8.462, 10.24, 12.998], [2.628, 0.878, 16.75], [3.624, 8.204, 15.379], [1.306, 9.879, 14.314], [6.225, 10.392, 20.745]]}, "run_times": ["melt and quench of 2 cells with the learned potential PET-MAD, 64 runs (167 atoms): 2,304 to 5,700 s each on 4 vCPUs (AMD EPYC, Intel Xeon).", "r²SCAN relaxation, 128 runs (167 atoms): 124 to 1,288 s each on 16 vCPUs (AMD EPYC, Intel Xeon).", "HSE06 single point, 3 runs (167 atoms): 437 to 602 s each on 16 vCPUs (AMD EPYC)."]}